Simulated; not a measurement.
{"formula": "NiIr2", "space_group": "C2/m", "property": "Mössbauer parameters", "of": {"nucleus": "193Ir"}, "method": {"name": "r²SCAN", "program": "dft", "known_error": "These runs use the DFT code's usual PAW data, as the ground state did."}, "notes": ["The hyperfine field rests on the calculated magnetic order, leaves out its orbital and dipolar parts, which can be as large, and isn't given as a value. It has hardly been tested at this nucleus, and may be several times off.", "Spin–orbit coupling is left out, which can move the gradients at and beside Ir. In our tests it moved some heavy elements' by next to nothing, and Bi's in Bi₂Se₃ by over half.", "The gradients are those of the magnetic state, whose order, uneven filling of the orbitals or slight distortion can give a site a gradient or an asymmetry that the structure's symmetry forbids.", "Where the asymmetry is near 1, the signs and Vzz's axis say little.", "The remaining notes are on the crystal's structure and ground state.", "r²SCAN can give a metal moments that are too large, or that the real one lacks, and can choose the wrong order."], "caution": "The crystal's structure or ground state is in some doubt; see the notes after the results.", "values": {"sites": {"Ir1": {"isomer_shift_mm_per_s": 0.41, "quadrupole_splitting_mm_per_s": 0.65, "Vzz_1e21_V_per_m2": 3.76, "asymmetry": 0.85, "Vzz_axis": "at 31° to its shortest bond (to Ni)", "contact_hyperfine_field_T": null}, "Ir2": {"isomer_shift_mm_per_s": 0.41, "quadrupole_splitting_mm_per_s": 0.34, "Vzz_1e21_V_per_m2": 1.99, "asymmetry": 0.79, "Vzz_axis": "at 60° to its shortest bond (to Ir)", "contact_hyperfine_field_T": null}}, "mean_isomer_shift_mm_per_s": 0.41}, "structure": {"cell": {"a": 9.675, "b": 2.704, "c": 6.29, "beta": 105.87}, "sites": [["Ni", "4i", 0.1924, 0, 0.1366], ["Ir", "4i", 0.1404, 0, 0.5332], ["Ir", "4i", 0.4715, 0, 0.1888]], "relaxed_in": "r²SCAN", "starting_structure": "a calculated one from the Alexandria database"}, "ground_state": {"method": "r²SCAN", "program": "dft", "energy_above_hull_meV_per_atom": 78, "magnetic_order": "antiferromagnetic", "kind_of_order_is_decided_in_this_method": false}, "notes_on_the_results": {"notes": ["The parameters are for atoms at rest. Velocities are for the γ ray of 73 keV. The splitting has the sign of eQVzz, for the ground level's tabulated quadrupole moment Q of +751 mb (Stone, IAEA, INDC(NDS)-0833, 2021). A site's number counts its element's sites in the structure's order.", "At Ir1 the calculation gives a contact hyperfine field of size 3.7 T.", "At Ir2 the calculation gives a contact hyperfine field of size 11.2 T.", "By Löwdin's projections in the DFT code, Ir1's d orbitals hold 7.88 electrons, and dxy + dx²−y² − (dxz + dyz)/2 − dz² is −0.10, with z along the axis of Vzz; Ir2's d orbitals hold 7.91 electrons, and dxy + dx²−y² − (dxz + dyz)/2 − dz² is −0.04, with z along the axis of Vzz. These counts move charge from anions to cations, so they compare only between sites with like neighbours, and to about 0.03 electron. A positive imbalance makes Vzz more positive, but uneven p orbitals, which aren't counted, often outweigh it.", "The isomer shift is against Ir metal, from the density at the nucleus by a straight line that is fitted to the measured shifts of 7 sites. So few sites make the known error itself unsure, and five of them are complex ions, which we calculated in salts of our own choice.", "The remaining notes are on the crystal's structure and ground state.", "Another structure of this formula, one from Alexandria in space group Immm, lies 71 meV per atom below the crystal.", "The magnetic order is undecided, since the lowest states are too close to rank with confidence."]}, "run_times": {"this_property": ["r²SCAN single point with electric field gradients (12 atoms, 1,200 k-points, spin-polarised): 1.9 min on 16 vCPUs (Intel Xeon).", "r²SCAN single point with electric field gradients on a coarser k-mesh as a check (12 atoms, 576 k-points, spin-polarised): 42 s on 16 vCPUs (Intel Xeon).", "r²SCAN single point (12 atoms, 576 k-points, spin-polarised): 47 s on 16 vCPUs (AMD EPYC).", "Together these used 54 vCPU-minutes."]}}